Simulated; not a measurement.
{"formula": "Co2(OH)3Cl", "space_group": "C2/m", "property": "orbital make-up of the electronic states", "method": {"name": "r²SCAN+U (U = 2.3 eV on Co), with Löwdin's projections of the states", "program": "our DFT code", "known_error": "In our tests on eleven compounds of Cr to Ni, VASP's U, which acts on other orbitals than our DFT code's, gave the d states 1 to 9 points more of the valence edge, in one made the lowest empty state another band's, and moved the d states' centre up by up to 0.4 eV and the anion's p down by up to 0.6 in the five where those were compared, while another choice of orbitals often changes a share by 10 to 60% of itself."}, "notes": ["Our DFT code projects the states on free atoms' orbitals, made orthogonal by Löwdin's method, and our own script averages over energy, so counts and shares are approximate.", "A shell's centre is the mean energy of the middle 80% of its filled states, over all its element's atoms, and its marks are the means around their 10% and 90% points. Its count includes its share of the bonds, so a formally empty shell has one too.", "What a shell has below the lowest energy that is counted, as in the 2s bands of N, O and F, is left out, so its count can be short.", "Energies are from the valence-band top, and states are counted down to −12 eV. A shell may have gaps between its marks, so its centre is a mean and needn't be a level. Weight in a distant band can pull a mark far out, and the centre too.", "The U lowers the filled states of the shell that it acts on and raises the empty ones, so these figures depend on its size.", "The shares of the highest filled and the lowest empty state are means over any states that are degenerate with them. Those within 0.3 eV can differ, since a flatter band nearby can outweigh that state.", "The rest of the states lies in shells that aren't named, such as most elements' outer s, or in no orbital, as between the atoms. Most metals' empty p shells aren't projected on, so their neighbours' counts and shares take in part of that weight.", "The remaining notes are on the crystal's structure and ground state.", "In our tests on oxides, the gap in r²SCAN with a U missed measured ones by 0.5 eV on average, and was about as often too wide as too narrow.", "r²SCAN+U can choose the wrong magnetic order, or give one to a crystal that really has none.", "With a U, an order of the d orbitals can distort a crystal far more than it really does."], "caution": "The crystal's structure or ground state is in some doubt; see the notes after the results.", "structure": {"cell": {"a": 10.385, "b": 6.887, "c": 6.219, "beta": 118.01}, "sites": [["Co", "2a", 0, 0, 0], ["Co", "2c", 0, 0, 0.5], ["Co", "4e", 0.25, 0.25, 0], ["O", "4i", 0.2322, 0, 0.1624], ["O", "8j", 0.0329, 0.1964, 0.7708], ["H", "4i", 0.2732, 0, 0.3376], ["H", "8j", 0.0341, 0.3042, 0.2716], ["Cl", "4i", 0.2827, 0, 0.7149]], "relaxed_in": "r²SCAN+U (U = 2.3 eV on Co)", "starting_structure": "a calculated one from the Materials Cloud three-dimensional crystals database, as copied in the data set Massive Atomic Diversity"}, "values": {"filled_shells": {"Co 3d": {"electrons_per_atom": 7.2, "centre_eV": -2.84, "lower_mark_eV": -5.6, "upper_mark_eV": -0.8}, "O 2p": {"electrons_per_atom": 5.2, "centre_eV": -4.32, "lower_mark_eV": -7.5, "upper_mark_eV": -1.5}, "H 1s": {"electrons_per_atom": 0.3, "centre_eV": -6.91, "lower_mark_eV": -8.1, "upper_mark_eV": -3.7}, "Cl 3p": {"electrons_per_atom": 5.6, "centre_eV": -3.15, "lower_mark_eV": -4.9, "upper_mark_eV": -1.7}}, "shares_within_0.3_eV_of_the_valence_band_top_percent": {"O 2p": 58, "Co 3d": 39, "Cl 3p": 1, "the rest": 1}, "shares_within_0.3_eV_of_the_conduction_band_bottom_percent": {"Co 3d": 95, "O 2p": 3, "the rest": 1}, "shares_of_the_highest_filled_state_percent": {"O 2p": 60, "Co 3d": 39, "the rest": 1}, "shares_of_the_lowest_empty_state_percent": {"Co 3d": 98, "O 2p": 1, "the rest": 1}, "other_spins_edge_below_the_valence_band_top_eV": 0.4, "other_spins_edge_above_the_conduction_band_bottom_eV": 0.01, "top_and_bottom_have_opposite_spins": true}, "ground_state": {"method": "r²SCAN+U", "program": "our DFT code", "energy_above_hull_meV_per_atom": 0, "magnetic_order": "ferrimagnetic", "kind_of_order_is_decided_in_this_method": false}, "notes_on_the_results": {"notes": ["The remaining notes are on the crystal's structure and ground state.", "The crystal's structure is within 0.1 Å of space group R-3m.", "The crystal's relaxation began in space group R-3m with 18 atoms in the primitive cell, and didn't keep that symmetry.", "The magnetic order is undecided, since the lowest states are too close to rank with confidence.", "The electrons with a U may settle in several states, and this is the lowest that a search found in this cell."]}, "run_times": {"this_property": ["Our DFT code, r²SCAN+U single point with density of states (18 atoms, 5×5×5 k-mesh, 10×10×10 k-mesh for the density of states, spin-polarised): 56 s on 16 vCPUs (AMD EPYC)."]}}